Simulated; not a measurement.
{"formula": "Ca2In2O5", "space_group": "Ima2", "property": "second-order optical susceptibility", "method": {"name": "r²SCAN perturbation theory to third order, for the electrons at low frequency with the ions held", "program": "The DFT code, with our own scripts for the figures over directions", "known_error": "In our tests on 17 crystals with gaps over 1.5 eV in r²SCAN, a main entry was typically 15% from the one measured with infrared light and at worst 3 times it, in NaNO₂, and small entries were far rougher."}, "notes": ["The response has local fields but no excitons, and keeps r²SCAN's own gap, which is about 1.5 eV on its k-mesh, though a mesh can miss the band edges.", "d is half of χ⁽²⁾, in Voigt's notation with x, y and z along a, b and c. Symmetry, and Kleinman's at low frequency, gives the entries that aren't listed, and all change sign in the inverted crystal.", "A powder's d is Kurtz and Perry's root mean square over orientations, which ignores phase matching. The largest d is a size, without its sign.", "Miller's ratio is the powder's d over the cube of the mean linear susceptibility.", "The remaining notes are on the crystal's structure and ground state.", "The gap of an oxide of Zn, Cd, In or tetravalent Sn in r²SCAN is often half the real one."], "caution": "The crystal's structure or ground state is in some doubt; see the notes after the results.", "structure": {"cell": {"a": 15.039, "b": 5.889, "c": 5.76}, "sites": [["Ca", "8c", 0.1103, 0.0164, 0], ["In", "4a", 0, 0, 0.4731], ["In", "4b", 0.25, 0.547, 0.0196], ["O", "4b", 0.25, 0.619, 0.38], ["O", "8c", 0.0335, 0.7393, 0.2292], ["O", "8c", 0.1395, 0.1137, 0.4018]], "relaxed_in": "r²SCAN", "starting_structure": "a guess, made by putting other elements into another crystal's structure, and relaxing or resizing it with learned potentials"}, "values": {"powder_d_pm_per_V": 1.41, "largest_d_with_pump_and_harmonic_polarised_alike_pm_per_V": 2.27, "light_polarised_for_that_d": "at θ = 58° from z and φ = 0° from x", "d_pm_per_V": {"d31": -2.16, "d33": 1.4, "d32": -0.25}, "refractive_indices_for_light_polarised": {"along a": 1.989, "along b": 1.969, "along c": 1.977}, "miller_ratio_pm_per_V": 0.057}, "ground_state": {"method": "r²SCAN", "program": "dft", "energy_above_hull_meV_per_atom": 101, "magnetic_order": "none"}, "notes_on_the_results": {"notes": ["The remaining notes are on the crystal's structure and ground state.", "In a separate calculation of its elastic constants at 0 K, a strain lowered the structure's energy, so it came out mechanically unstable. These values are for it undistorted.", "Another structure of this formula, one from the Materials Project in space group Pnma, lies 31 meV per atom below the crystal."]}, "run_times": {"this_property": ["r²SCAN DFPT Raman tensors and χ⁽²⁾ with their ground state (18 atoms, 4×4×4 k-mesh, 7×7×7 k-mesh for the density and further k-points of its own for the field's response): 11 min on 16 vCPUs (Intel Xeon)."]}}